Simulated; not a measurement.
{"formula": "LiTaO3", "space_group": "P4mm", "property": "electric field gradients and quadrupole couplings", "method": {"name": "r²SCAN", "program": "dft", "known_error": "In our tests on 74 crystals, 83 quadrupole couplings of various elements lay typically 10% from the measured ones, and within 25% four times in five, though small ones can be far off."}, "notes": ["The gradients are for atoms at rest. Vzz is the tensor's principal value of largest size. A coupling is the size of eQVzz/h, for the isotope's tabulated quadrupole moment Q (Stone, IAEA, INDC(NDS)-0833, 2021). A site's number counts its element's sites in the structure's order.", "Spin–orbit coupling is left out, which can move the gradients at and beside Ta. In our tests it moved some heavy elements' by next to nothing, and Bi's in Bi₂Se₃ by over half.", "The remaining notes are on the crystal's structure and ground state.", "The gap in r²SCAN is typically 20 to 30% too narrow, by our tests."], "structure": {"cell": {"a": 3.916, "c": 4.022}, "sites": [["Li", "1a", 0, 0, 0], ["Ta", "1b", 0.5, 0.5, 0.2644], ["O", "1b", 0.5, 0.5, 0.7168], ["O", "2c", 0.5, 0, 0.1911]], "relaxed_in": "r²SCAN", "starting_structure": "a calculated one from the Open Quantum Materials Database"}, "values": {"sites": {"Li": {"Vzz_1e21_V_per_m2": 0.199, "asymmetry": 0.0, "Vzz_axis": "along c", "isotope": "7Li", "quadrupole_coupling_size_MHz": 0.192, "highest_NQR_line_MHz": 0.096}, "Ta": {"Vzz_1e21_V_per_m2": -1.07, "asymmetry": 0.0, "isotope": "181Ta", "quadrupole_coupling_size_MHz": 81.6, "highest_NQR_line_MHz": 17.5}, "O1": {"Vzz_1e21_V_per_m2": 0.174, "asymmetry": 0.0, "isotope": "17O", "quadrupole_coupling_size_MHz": 0.108, "highest_NQR_line_MHz": 0.032}, "O2": {"Vzz_1e21_V_per_m2": -3.32, "asymmetry": 0.65, "isotope": "17O", "quadrupole_coupling_size_MHz": 2.05, "highest_NQR_line_MHz": 0.575}}}, "ground_state": {"method": "r²SCAN", "program": "dft", "energy_above_hull_meV_per_atom": 93, "magnetic_order": "none"}, "notes_on_the_results": {"notes": ["The remaining notes are on the crystal's structure and ground state.", "The crystal lies 93 meV per atom above another structure of this formula, a measured one (COD 2101846) in space group R3c."]}, "run_times": {"this_property": ["r²SCAN single point with electric field gradients (5 atoms, 588 k-points): 6 s on 4 vCPUs (AMD EPYC)."]}}